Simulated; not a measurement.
{"formula": "BaCuScS3", "space_group": "Cmcm", "property": "point defect", "of": {"defect": "Zr on Sc's site"}, "method": {"name": "HSE06 supercell at one k-point, with the atoms held where r²SCAN left them after a search in PBEsol, and corrected for its size", "program": "VASP 6.6.1, with our DFT code for the band gap and the permittivities, and pydefect 0.10.1 for the correction", "known_error": "Twenty donors' levels were 0.13 eV from measured ones on average, but the eight deeper than 0.1 eV were 0.3 off and the worst 1.2."}, "notes": ["Charges from +1 to −1 were calculated, in a supercell of 60 atoms whose images lie 9.8 Å apart. There, at one mean-value k-point, away from Γ, VASP relaxed ten defect structures with PBEsol, and then, with r²SCAN, the best at each charge that the defect held. A relaxation stops, often at its first step in the second functional, once it is predicted to gain under 4 meV more in the first or 8 meV in the second, and that gain is counted. One that runs out of steps may have up to 50 meV left. The size correction (after Kumagai and Oba) uses a static permittivity of 13.6 to 19.8 by axis.", "Only the nearest neighbours are listed, so longer bonds may be left out.", "The remaining notes are on the crystal's structure and ground state.", "r²SCAN puts Cu's and Ag's filled d levels too high, so such a compound's gap is typically 0.6 to 1.1 eV too narrow, and can close."], "caution": "Some of these results are doubtful; see the notes after them.", "structure": {"cell": {"a": 3.894, "b": 13.446, "c": 9.804}, "sites": [["Ba", "4c", 0, 0.256, 0.25], ["Cu", "4c", 0, 0.5329, 0.25], ["Sc", "4a", 0, 0, 0], ["S", "4c", 0, 0.9375, 0.25], ["S", "8f", 0, 0.3732, 0.5544]], "relaxed_in": "r²SCAN", "starting_structure": "a calculated one from the Materials Project"}, "values": {"host_band_gap_eV": 1.77, "stable_charges": [1, 0], "further_charges_may_be_stable": true, "transition_levels": [{"charges": "+1/0", "above_valence_band_eV": 1.61, "below_conduction_band_eV": 0.16}]}, "ground_state": {"method": "r²SCAN", "program": "our DFT code", "energy_above_hull_meV_per_atom": 0, "magnetic_order": "none"}, "notes_on_the_results": {"notes": ["VASP then ran HSE06 on three of the defect's structures and on the perfect cell, with the atoms held. Those are the states that were stable in r²SCAN or might become so, with any other spin that lay lowest in PBEsol but that neither of the two could hold, and the hybrid hasn't tested any other charge. The valence-band top is the perfect cell's highest level, moved by r²SCAN's step from its k-point to the true top, and the gap of 1.8 eV is HSE06's by our DFT code.", "As the Fermi level rises through the gap, the defect's charge goes from +1 to 0. (+1/0) lies 1.61 eV above the valence-band top and 0.16 eV below the conduction-band bottom. No negative state was found to be stable in the gap (but no starting structure put a second electron into the first one's distortion).", "Counting from the valence-band top, the study from r²SCAN's energies, in the same gap, has (+1/0) at 1.54 eV. That study's energy at a charge of 0 isn't plain r²SCAN's, whose self-interaction tends to spread a carrier. The trapped electron's energy is taken from its orbital, as calculated in the same structure without that carrier. Not all of that study's levels are settled.", "At a charge of +1, it has 6 S at 2.59 to 2.62 Å and 4 Cu at 3.13 Å, where Sc had 6 S at 2.59 to 2.64 Å and 4 Cu at 3.16 Å. At a charge of 0, with one unpaired electron and 70% of the atoms' spin on one Zr, it has 6 S at 2.59 to 2.66 Å and 4 Cu at 3.15 Å, where Sc had 6 S at 2.59 to 2.64 Å and 4 Cu at 3.16 Å.", "Where Zr has a partly filled d or f shell, its levels are less sure, since its structures and spins come from semilocal functionals, and a hybrid too can misplace such a shell. At a charge of −1 the extra electrons spread widely from each of the search's usual starting structures that settled in PBEsol, whose conduction band lies too low. So four distorted starting structures were relaxed again at a k-point where that band lies 0.35 eV higher. None gave a settled structure with those electrons localised in the gap. A DX centre isn't ruled out."]}, "run_times": {"this_property": ["Our DFT code, r²SCAN single point (12 atoms, 48 k-points): 8 s on 4 vCPUs (AMD EPYC).", "Our DFT code, HSE06 single point with band energies (12 atoms, 81 k-points, bands at 1 k-point): 2.0 min on 16 vCPUs (AMD EPYC).", "Our DFT code, r²SCAN single point with band energies (12 atoms, 96 k-points, bands at 4 k-points): 14 s on 4 vCPUs (AMD EPYC).", "Our DFT code, r²SCAN DFPT Γ-point phonons, permittivity and Born charges with their ground state (12 atoms, 96 k-points, further k-points of its own for the field's response): 51 s on 16 vCPUs (AMD EPYC).", "pydefect, finite-size charge corrections, 19 runs: 2 to 4 s each on 4 vCPUs, summing to 49 s.", "Its runs, timed or not, include those on the perfect crystal, and the semilocal search for the defect's structures."]}}